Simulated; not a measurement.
{"formula": "Co3Ga", "space_group": "I4/mmm", "property": "optical response and colour of a metal", "method": {"name": "r²SCAN", "program": "dft", "known_error": "In our tests on 21 metals, its reflectance near 633 nm missed the measured one by 4 percentage points in the median, but by 19 to 28 in copper, TiN and AuAl₂, and in an earlier test by 38 in VN."}, "notes": ["The spectrum is that of independent particles, without local fields or spin–orbit coupling. The free electrons' damping isn't calculated, but taken as 0.1 eV. The transitions between bands are smeared by 0.1 eV, and their lifetimes, which would smooth peaks and dips, are left out.", "A reflectance is a flat surface's at normal incidence, and the colour is that of its mirror reflection in daylight. They and ε are means over polarisations. The film is free-standing and has that mean ε, and the sunlight is AM1.5G. The sphere is far smaller than the wavelength, and a value for a range is a mean over photon energy.", "These are the figures of the magnetic order that is given, and can change much with that order. The plasma energy and colour can be far off if the moments are false.", "The lowest plasmon is taken as the first energy at which ε₁ rises through zero with an ε₂ under 2, or under 5 if that zero is sharp. The strongest peak of energy loss can lie far higher. Over 8 eV ε₁ often grazes zero, so the plasmon can be many eV wide, and another zero could have counted. Its energy hasn't been tested against measurement.", "The remaining notes are on the crystal's structure and ground state.", "r²SCAN puts the magnetic metals Cr, Fe and Co too low in energy beside many of their compounds, so one that has been made can seem unstable, most of all where that element is among its competing phases.", "r²SCAN can give a metal moments that are too large, or that the real one lacks, and can choose the wrong order."], "values": {"unscreened_plasma_energy_of_free_electrons_eV": 6.37, "least_unscreened_plasma_energy_over_polarisations_eV": 6.19, "polarisation_of_plasmon_and_onset": "none, as they are those of the mean ε", "lowest_plasmon_eV": 18.12, "interband_onset_eV": null, "reflectance_percent": {"450 nm": 49, "550 nm": 60, "633 nm": 62, "650 nm": 63}, "permittivity_at_633_nm": {"ε1": -7.9, "ε2": 17}, "interband_ε2": {"0.5 eV": 38, "0.75 eV": 43, "1 eV": 29, "1.25 eV": 30, "1.5 eV": 23, "2 eV": 16, "3 eV": 10, "5 eV": 6.9}, "plasmonic_quality_−ε1/ε2_at_633_nm": 0.47, "colour_CIELAB": {"L*": 82, "a*": -2, "b*": 10, "C*": 10}, "sunlight_absorbed_by_an_opaque_piece_percent": 34, "daylight_through_a_10_nm_film_percent": 29, "width_of_hyperbolic_range_eV": 0.0, "absorption_of_a_small_sphere_in_water_um2_per_um3": {"400 to 700 nm": 21, "700 to 1350 nm": 4.5}, "mean_interband_ε2_from_800_to_2500_nm": 33}, "structure": {"cell": {"a": 3.628, "c": 7.035}, "sites": [["Co", "2a", 0, 0, 0], ["Co", "4d", 0, 0.5, 0.25], ["Ga", "2b", 0, 0, 0.5]], "relaxed_in": "r²SCAN", "starting_structure": "a calculated one from the Alexandria database"}, "ground_state": {"method": "r²SCAN", "program": "dft", "energy_above_hull_meV_per_atom": 49, "magnetic_order": "ferromagnetic"}, "notes_on_the_results": {"notes": ["The free electrons' plasma energy is 6.37 eV (6.2 across c and 6.7 along c). The mean ε₁ first rises through zero at 4.66 eV, but with an ε₂ of 6.6 that is too damped to count as a plasmon. The lowest zero that is sharp, or has little loss, is the plasmon at 18.12 eV.", "Up to 8 eV, the mean ε₂ of the transitions between bands has local peaks of 44 at 0.7 eV and 8.6 at 6.3 eV. It is already over 1 at 0.3 eV, the lowest energy that is looked at, so no onset is given. A clear window, in which it stays under 1 just above the plasmon, is looked for only where the plasmon lies under 5 eV.", "At 633 nm, depending on the polarisation, it reflects 60% across c and 65% along c, a contrast of 5 points.", "The absorption of a small sphere of it in water has no strong, clear peak between 0.5 and 5 eV, but rises to 57 μm² per μm³ by 5 eV. The sphere's plasmon needs ε₁ near −3.5 and a small ε₂.", "From 4.55 eV to 5.01 eV, ε₁ is negative for one polarisation and positive for another, and that is the widest of several such stretches. But to count as hyperbolic it has to be larger in size than ε₂ in both, and no such range is 0.05 eV wide. Within that stretch it comes nearest at 4.72 eV, where ε is 0.66 + 6.6i across c and −0.66 + 6.6i along c.", "The remaining notes are on the crystal's structure and ground state.", "Another structure of this formula, one built by analogy with a form of Fe₃Ga, in space group Fm-3m, lies 38 meV per atom below the crystal."]}, "run_times": {"this_property": ["r²SCAN single point with independent-particle optics (4 atoms, 4,500 k-points, 2,250-point k-mesh for the optics, 67 bands, k·p interpolation between the k-points, spin-polarised): 2.2 min on 4 vCPUs (AMD EPYC)."]}}